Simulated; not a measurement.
{"formula": "SiO2", "space_group": "I4/mcm", "property": "orbital make-up of the electronic states", "method": {"name": "r²SCAN, with Löwdin's projections of the states", "program": "our DFT code", "known_error": "In our tests on 61 crystals, our DFT code and VASP agreed within 0.05 eV on a centre and 1 point on a share nine times in ten, but another choice of orbitals often changes a share by 10 to 60% of itself, and typically moves a centre by 0.1 eV, or by 0.3 for an early metal's d and 0.7 for a metal's p."}, "notes": ["Our DFT code projects the states on free atoms' orbitals, made orthogonal by Löwdin's method, and our own script averages over energy, so counts and shares are approximate.", "A shell's centre is the mean energy of the middle 80% of its filled states, over all its element's atoms, and its marks are the means around their 10% and 90% points. Its count includes its share of the bonds, so a formally empty shell has one too.", "What a shell has below the lowest energy that is counted, as in the 2s bands of N, O and F, is left out, so its count can be short.", "Energies are from the valence-band top, and states are counted down to −12 eV. A shell may have gaps between its marks, so its centre is a mean and needn't be a level. Weight in a distant band can pull a mark far out, and the centre too.", "The shares of the highest filled and the lowest empty state are means over any states that are degenerate with them. Those within 0.3 eV can differ, since a flatter band nearby can outweigh that state.", "The remaining notes are on the crystal's structure and ground state.", "The gap in r²SCAN is typically 20 to 30% too narrow, by our tests."], "caution": "Some of these results are doubtful; see the notes after them.", "structure": {"cell": {"a": 10.121, "c": 8.546}, "sites": [["Si", "16l", 0.1448, 0.6448, 0.1875], ["O", "8e", 0.25, 0.25, 0.25], ["O", "8h", 0.1442, 0.6442, 0], ["O", "16j", 0.3149, 0, 0.25]], "relaxed_in": "r²SCAN", "starting_structure": "a calculated one from the Open Quantum Materials Database"}, "values": {"filled_shells": {"Si 3p": {"electrons_per_atom": 0.9, "centre_eV": -4.77, "lower_mark_eV": -7.1, "upper_mark_eV": -1.9}, "O 2p": {"electrons_per_atom": 5.2, "centre_eV": -2.88, "lower_mark_eV": -7.1, "upper_mark_eV": -0.5}}, "shares_within_0.3_eV_of_the_valence_band_top_percent": {"O 2p": 99, "the rest": 1}, "shares_within_0.3_eV_of_the_conduction_band_bottom_percent": {"Si 3p": 7, "O 2p": 2, "the rest": 92}, "shares_of_the_highest_filled_state_percent": {"O 2p": 99, "the rest": 1}, "shares_of_the_lowest_empty_state_percent": {"O 2p": 1, "the rest": 99}}, "ground_state": {"method": "r²SCAN", "program": "our DFT code", "energy_above_hull_meV_per_atom": 23, "magnetic_order": "none"}, "notes_on_the_results": {"notes": ["The rest of the states lies in shells that aren't named, such as most elements' outer s, or in no orbital, as between the atoms. At the conduction-band bottom it is so large that the named shells are a poor description.", "The remaining notes are on the crystal's structure and ground state.", "The crystal lies 23 meV per atom above another structure of this formula, a measured one (COD 9005017) in space group P3_221."]}, "run_times": {"this_property": ["Our DFT code, r²SCAN single point with density of states (24 atoms, 4×4×4 k-mesh, 9×9×9 k-mesh for the density of states): 19 s on 16 vCPUs (AMD EPYC)."]}}